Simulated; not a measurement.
{"material": "amorphous SiO₂/largely crystalline HfO₂ with an oxide layer of 75% Te and 25% Dy", "family": "dipole layers between amorphous silica and largely crystalline hafnia", "design": {"dopant": "Te", "codopant": "Dy", "share": 25}, "added_cations_1e14_per_cm2": {"Dy": 1.81, "Te": 5.44}, "method": "Learned potentials made this structure. NEP89 quenched the two films, and PET-MAD relaxed them, and then, with every mass set to 25 u, melted the middle of the stack at 5000 K, held it at 3200 K for 4.5 ps, cooled it to 1400 K in 9 ps and then to 100 K, and relaxed it. r²SCAN in our DFT code at 500 eV (PAW, Γ point, dipole correction) then relaxed it for up to 12 steps, towards 0.12 eV/Å. Atoms tagged 0 stayed where the potentials put them, and those tagged 2 moved as one body. The undoped stacks' and crystalline oxides' values were calculated beforehand in our DFT code, with the same PAW files. A threshold shift is the vacuum step of a blank, which is the same stack with a layer of HfO₂, less this stack's. The learned potential is poor for open 4f shells, so it melted Y in place of Dy, and only the DFT relaxation tells the two apart. There Dy is trivalent, with its 4f electrons held in the core, so their levels are left out of the gap.", "check_against_measurements": "This method missed its check: for six elements, differences between mean shifts were 0.32 V off, where 0.25 was allowed and predicting no change gives 0.44. That supports a large change's direction, and not its size. The other quantities are unchecked. Measured with Dy alone, in other stacks: about −0.25 V from a 1 nm cap, of which an unknown share reached the interface (Van Elshocht et al., Journal of Vacuum Science and Technology B 27, 209, 2009). No measured shift was compared for Te.", "limits": "There is no silicon channel, gate metal or fixed charge, and the layer was put at the interface by hand. The potentials have no explicit long-range electrostatics. PET-MAD's energies favour large dipoles more than r²SCAN's do, so it probably exaggerates differences between layers. The slab's free faces can set its gap. The melt's height is fixed by an assumed volume for each oxide, which the added thickness mostly repeats.", "note": "This is one small glass. Its step scatters from glass to glass by 0.6 to 1.2 V, depending on the layer, so only the mean of many is a prediction. A state's shares are as our DFT code divides it among the atoms, and another division would give other shares.", "caution": "Some of these results are doubtful; see the notes after them.", "zero_of_the_shifts": "The blank only adds HfO₂ to HfO₂, which should shift nothing, yet its vacuum step lies 0.26 ± 0.05 V from that of the stack with no layer, for an unknown cause. So the zero of these shifts is unsure by about that much, and those from the blank were mostly more negative than the measured ones.", "threshold_shift_of_all_cells_V": {"mean": -0.775, "standard_error": 0.076, "cells": 127, "mean_from_the_stack_with_no_layer": -0.503}, "r2SCAN": {"vacuum_step_hafnia_less_silica_eV": -0.324, "slab_gap_eV": 3.294, "highest_filled_state_shares": {"O": 0.96, "Si": 0.0, "Hf": 0.04, "Te": 0.0, "Dy": 0.0}, "lowest_empty_state_shares": {"O": 0.44, "Si": 0.01, "Hf": 0.1, "Te": 0.45, "Dy": 0.0}, "threshold_shift_V": -1.22, "largest_force_left_eV_per_angstrom": 0.15, "dopants": {"Dy": {"effective_coordination_number": 5.4, "oxygen_bond_angstrom": 2.281, "share_of_its_oxygens_on_Si": 0.25, "share_of_its_oxygens_on_Hf": 0.83}, "Te": {"effective_coordination_number": 3.39, "oxygen_bond_angstrom": 1.935, "share_of_its_oxygens_on_Si": 0.41, "share_of_its_oxygens_on_Hf": 0.64}}, "Si_O_Si_bridges": 43, "oxygens_on_one_Si": 11, "O_O_bonds": 0}, "structure_from_the_learned_potentials": {"cell_angstrom": [10.5, 10.5, 30.0], "elements": "O Si Si Si O O O Si O O O O O O O Si O O Si Si O O Si O O Si O O Si O Si O Si O Si O O O Si O O O O O Si Si O O O Si O O O O Si O O Si O O O O O Si O Si O Si Si Si O O O O O Hf O Hf O O Hf Hf Hf Hf Hf O O O Hf O O O O Hf O Hf O O O O O O O O O O O O O Hf O Hf Hf O Hf Hf O O O O Hf Hf O O O Hf O O Hf O Hf Hf Hf O O O Hf O O O O Hf O O O Te Te Dy O Dy O Te O O O O Te O Te O O O O O O O Te", "tags": "11101010011010101100010010001110100001111110111101101010100001010011101011112111111121212122222122121222122212212221111121112221112222112212212111111111111111111111111", "positions_angstrom": [[9.102, 6.003, 13.375], [6.098, 10.112, 10.122], [1.773, 6.723, 14.169], [6.634, 8.382, 7.567], [7.154, 5.71, 15.42], [3.826, 2.789, 8.882], [6.943, 1.033, 10.255], [9.465, 2.589, 8.335], [0.504, 2.255, 7.871], [7.046, 7.236, 12.454], [0.377, 8.585, 10.732], [0.215, 10.23, 7.828], [4.528, 8.076, 12.257], [9.564, 5.928, 6.147], [4.459, 10.237, 9.878], [0.152, 10.073, 6.193], [10.429, 4.193, 11.622], [7.494, 4.868, 11.438], [8.408, 1.641, 5.898], [4.251, 2.934, 7.342], [5.741, 6.997, 7.569], [2.811, 9.933, 11.992], [5.97, 5.375, 7.49], [7.142, 5.053, 6.426], [5.295, 6.137, 10.831], [5.689, 0.572, 6.16], [8.088, 7.968, 7.024], [10.138, 7.206, 8.458], [9.755, 2.713, 11.527], [1.584, 5.876, 12.795], [6.172, 4.805, 10.505], [8.391, 1.663, 7.533], [3.769, 3.135, 10.483], [6.766, 9.087, 9.009], [2.854, 0.858, 6.206], [1.548, 0.157, 5.533], [4.211, 0.313, 5.49], [1.696, 0.637, 9.991], [10.421, 7.218, 10.04], [0.406, 10.015, 13.992], [5.243, 3.582, 10.943], [8.781, 10.232, 12.021], [2.586, 4.139, 10.96], [4.683, 4.481, 7.043], [8.228, 6.206, 12.019], [3.577, 9.034, 13.103], [2.576, 8.117, 13.932], [9.649, 2.321, 9.931], [3.076, 2.492, 6.281], [5.564, 5.964, 15.076], [1.067, 6.082, 10.229], [6.43, 4.784, 8.925], [9.06, 6.772, 10.795], [9.149, 4.119, 7.938], [5.487, 6.819, 12.271], [2.651, 0.53, 7.816], [6.844, 0.969, 13.435], [9.586, 7.378, 6.924], [9.504, 0.503, 5.499], [8.792, 3.213, 5.499], [6.974, 1.133, 5.309], [3.557, 1.773, 11.316], [6.045, 9.573, 6.654], [3.183, 0.347, 10.687], [5.433, 1.809, 7.196], [8.686, 4.574, 6.444], [0.287, 1.878, 12.523], [7.491, 0.83, 11.857], [1.318, 5.046, 11.424], [1.196, 0.878, 8.45], [8.288, 2.309, 12.041], [10.424, 8.464, 6.027], [1.36, 2.319, 21.051], [8.682, 8.184, 15.544], [8.0, 7.253, 20.89], [10.211, 9.624, 15.942], [9.986, 1.053, 22.876], [10.169, 4.045, 17.712], [3.165, 8.352, 18.905], [3.191, 2.686, 15.659], [2.782, 4.557, 16.699], [8.364, 5.513, 19.931], [9.969, 2.323, 20.482], [3.074, 2.982, 20.161], [6.486, 4.832, 24.264], [9.93, 4.227, 19.868], [4.738, 8.784, 24.629], [9.419, 0.944, 15.553], [4.738, 7.416, 23.158], [5.151, 5.833, 13.514], [2.982, 3.582, 22.678], [6.486, 6.3, 22.87], [9.99, 3.582, 22.681], [9.986, 4.831, 24.267], [2.984, 1.053, 22.873], [7.804, 1.346, 16.774], [4.733, 3.535, 24.629], [1.239, 8.781, 24.63], [8.785, 5.664, 18.016], [9.985, 6.301, 22.874], [5.126, 10.073, 20.457], [1.238, 3.534, 24.641], [1.235, 0.724, 24.691], [8.236, 0.727, 24.69], [2.705, 0.463, 19.627], [8.232, 5.979, 24.688], [6.493, 3.58, 22.681], [4.737, 0.725, 24.683], [4.779, 2.233, 20.937], [4.737, 2.166, 23.157], [6.494, 8.829, 22.675], [1.252, 0.824, 18.338], [1.235, 7.416, 23.156], [1.235, 5.977, 24.688], [8.237, 7.418, 23.156], [2.314, 6.493, 19.372], [4.856, 4.872, 15.996], [8.693, 10.103, 17.61], [4.579, 7.632, 21.051], [10.39, 0.21, 19.974], [9.986, 10.078, 24.261], [3.185, 9.276, 20.661], [0.794, 3.731, 16.046], [1.267, 5.469, 17.975], [2.988, 6.302, 22.874], [6.488, 10.081, 24.26], [9.988, 8.83, 22.674], [6.684, 1.608, 18.479], [6.327, 8.385, 20.483], [0.48, 9.247, 17.871], [1.235, 2.168, 23.165], [8.238, 2.17, 23.163], [2.985, 10.077, 24.26], [8.241, 3.536, 24.639], [7.684, 9.96, 20.125], [10.033, 2.084, 18.441], [2.985, 4.83, 24.265], [6.49, 1.052, 22.87], [1.412, 0.483, 16.355], [4.738, 5.978, 24.691], [8.24, 8.784, 24.631], [6.418, 1.188, 20.352], [2.985, 8.829, 22.673], [6.762, 4.646, 19.555], [3.722, 6.336, 17.724], [9.382, 9.283, 19.213], [9.133, 6.372, 15.27], [6.584, 4.358, 17.416], [2.014, 2.754, 18.36], [0.898, 1.927, 14.818], [8.108, 2.088, 21.048], [4.458, 1.845, 16.824], [4.453, 10.002, 14.094], [2.528, 5.774, 15.198], [8.441, 3.307, 16.834], [4.414, 3.346, 18.036], [6.398, 9.766, 14.161], [6.078, 2.469, 16.084], [0.177, 10.19, 12.067], [5.989, 7.83, 18.502], [3.072, 4.911, 20.156], [6.383, 9.827, 11.701], [1.6, 7.7, 20.823], [0.422, 7.322, 14.875], [5.27, 7.483, 15.593], [6.519, 10.42, 15.92], [4.487, 8.085, 17.362]]}, "structure_after_r2SCAN": {"cell_angstrom": [10.5, 10.5, 30.0], "elements": "O Si Si Si O O O Si O O O O O O O Si O O Si Si O O Si O O Si O O Si O Si O Si O Si O O O Si O O O O O Si Si O O O Si O O O O Si O O Si O O O O O Si O Si O Si Si Si O O O O O Hf O Hf O O Hf Hf Hf Hf Hf O O O Hf O O O O Hf O Hf O O O O O O O O O O O O O Hf O Hf Hf O Hf Hf O O O O Hf Hf O O O Hf O O Hf O Hf Hf Hf O O O Hf O O O O Hf O O O Te Te Dy O Dy O Te O O O O Te O Te O O O O O O O Te", "tags": "11101010011010101100010010001110100001111110111101101010100001010011101011112111111121212122222122121222122212212221111121112221112222112212212111111111111111111111111", "positions_angstrom": [[8.927, 5.86, 13.237], [5.94, 10.013, 10.098], [1.527, 6.563, 14.142], [6.634, 8.382, 7.567], [6.906, 5.229, 15.209], [3.826, 2.789, 8.882], [6.719, 0.957, 10.286], [9.465, 2.589, 8.335], [0.504, 2.255, 7.871], [6.84, 7.107, 12.351], [0.256, 8.204, 11.002], [0.215, 10.23, 7.828], [4.269, 7.88, 12.206], [9.564, 5.928, 6.147], [4.308, 10.068, 9.806], [0.152, 10.073, 6.193], [10.282, 4.036, 11.656], [7.325, 4.724, 11.423], [8.408, 1.641, 5.898], [4.251, 2.934, 7.342], [5.741, 6.997, 7.569], [2.613, 9.79, 11.939], [5.97, 5.375, 7.49], [7.142, 5.053, 6.426], [5.138, 6.06, 10.672], [5.689, 0.572, 6.16], [8.088, 7.968, 7.024], [10.138, 7.206, 8.458], [9.633, 2.555, 11.537], [1.419, 5.764, 12.73], [6.035, 4.717, 10.462], [8.391, 1.663, 7.533], [3.686, 3.016, 10.493], [6.766, 9.087, 9.009], [2.854, 0.858, 6.206], [1.548, 0.157, 5.533], [4.211, 0.313, 5.49], [1.644, 0.597, 9.976], [10.278, 6.998, 10.042], [0.164, 9.641, 13.668], [5.131, 3.511, 10.958], [8.526, 10.024, 11.918], [2.441, 3.94, 10.979], [4.683, 4.481, 7.043], [8.034, 6.09, 11.919], [3.336, 8.848, 13.057], [2.362, 7.946, 13.933], [9.561, 2.237, 9.916], [3.076, 2.492, 6.281], [5.312, 5.533, 14.836], [0.884, 5.828, 10.167], [6.43, 4.784, 8.925], [8.827, 6.602, 10.632], [9.149, 4.119, 7.938], [5.285, 6.676, 12.142], [2.651, 0.53, 7.816], [6.638, 0.78, 13.395], [9.586, 7.378, 6.924], [9.504, 0.503, 5.499], [8.792, 3.213, 5.499], [6.974, 1.133, 5.309], [3.56, 1.618, 11.287], [6.045, 9.573, 6.654], [3.092, 0.216, 10.678], [5.433, 1.809, 7.196], [8.686, 4.574, 6.444], [0.146, 1.687, 12.487], [7.315, 0.708, 11.849], [1.17, 4.858, 11.416], [1.196, 0.878, 8.45], [8.16, 2.15, 12.033], [10.424, 8.464, 6.027], [0.791, 1.464, 20.859], [8.29, 7.694, 15.404], [7.534, 6.537, 20.721], [9.91, 9.064, 15.69], [9.443, 0.162, 22.639], [9.991, 3.403, 17.59], [2.716, 7.698, 18.682], [2.873, 2.157, 15.391], [2.52, 4.078, 16.431], [8.169, 4.934, 19.686], [9.426, 1.57, 20.253], [2.528, 2.191, 20.088], [5.943, 3.941, 24.027], [9.573, 3.486, 19.703], [4.194, 7.893, 24.392], [9.116, 0.419, 15.362], [4.194, 6.525, 22.921], [4.963, 5.555, 13.26], [2.438, 2.691, 22.442], [5.942, 5.409, 22.633], [9.446, 2.69, 22.444], [9.442, 3.94, 24.03], [2.441, 0.162, 22.636], [7.606, 0.9, 16.702], [4.19, 2.644, 24.392], [0.695, 7.89, 24.393], [8.753, 5.197, 17.851], [9.442, 5.41, 22.637], [4.622, 9.258, 20.328], [0.695, 2.643, 24.404], [0.692, -0.168, 24.454], [7.692, -0.164, 24.453], [2.247, -0.234, 19.432], [7.689, 5.088, 24.451], [5.95, 2.688, 22.444], [4.194, -0.166, 24.446], [4.257, 1.392, 20.711], [4.193, 1.275, 22.92], [5.95, 7.938, 22.438], [0.798, 0.119, 18.15], [0.692, 6.524, 22.919], [0.692, 5.086, 24.451], [7.693, 6.527, 22.919], [2.195, 5.737, 19.332], [4.554, 4.377, 15.621], [8.265, 9.51, 17.382], [4.027, 6.758, 20.737], [9.882, -0.529, 19.748], [9.443, 9.187, 24.024], [2.693, 8.564, 20.462], [0.532, 3.264, 15.85], [1.137, 4.78, 17.887], [2.444, 5.41, 22.637], [5.945, 9.19, 24.023], [9.445, 7.939, 22.437], [6.224, 0.969, 18.283], [5.829, 7.582, 20.291], [0.027, 8.635, 17.612], [0.692, 1.277, 22.928], [7.695, 1.279, 22.926], [2.442, 9.186, 24.023], [7.698, 2.644, 24.403], [7.165, 9.172, 19.852], [9.496, 1.365, 18.164], [2.442, 3.939, 24.028], [5.946, 0.161, 22.634], [1.088, -0.117, 16.175], [4.194, 5.087, 24.454], [7.696, 7.893, 24.394], [5.912, 0.395, 20.107], [2.442, 7.938, 22.436], [6.558, 4.115, 19.258], [3.584, 5.668, 17.597], [8.874, 8.59, 18.916], [8.828, 5.935, 15.147], [6.222, 3.882, 17.155], [1.427, 2.088, 18.28], [0.648, 1.424, 14.689], [7.585, 1.26, 20.819], [4.196, 1.339, 16.538], [4.248, 9.802, 14.017], [2.214, 5.552, 15.16], [8.153, 2.882, 16.707], [3.991, 2.834, 17.703], [6.185, 9.545, 14.035], [5.831, 2.032, 15.91], [-0.08, 9.98, 11.84], [5.618, 7.266, 18.262], [2.813, 4.077, 20.077], [6.134, 9.66, 11.655], [1.129, 6.858, 20.585], [0.153, 7.124, 14.835], [5.015, 7.007, 15.441], [6.232, 10.047, 15.816], [4.094, 7.478, 17.173]]}, "notes_on_the_results": {"known_limit": "Where our DFT code holds a lanthanide's 4f shell in the core, it uses pslibrary's PAW files with an added f projector. That projector was set by agreement with VASP, so a repeat in VASP isn't wholly independent. "}, "run_times": ["melt and quench of 2 cells with the learned potential PET-MAD, 64 runs (167 atoms): 2,079 to 9,464 s each on 4 vCPUs (AMD EPYC, Intel Xeon).", "r²SCAN relaxation in our DFT code, 127 runs (167 atoms): 166 to 764 s each on 16 vCPUs (AMD EPYC, Intel Xeon).", "HSE06 single point in our DFT code, 4 runs (167 atoms): 463 to 773 s each on 16 vCPUs (AMD EPYC)."]}